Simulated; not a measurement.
{"formula": "La2Ni4PdP3", "space_group": "P-4m2", "property": "electric field gradients and quadrupole couplings", "method": {"name": "r²SCAN", "program": "our DFT code", "known_error": "In our tests on 74 crystals, 83 quadrupole couplings of various elements lay typically 10% from the measured ones, and within 25% four times in five, though small ones can be far off."}, "notes": ["The gradients are for atoms at rest. Vzz is the tensor's principal value of largest size. A coupling is the size of eQVzz/h, for the isotope's tabulated quadrupole moment Q (Stone, IAEA, INDC(NDS)-0833, 2021). A site's number counts its element's sites in the structure's order."], "caution": "Some of these results are doubtful; see the notes after them.", "structure": {"cell": {"a": 4.063, "c": 9.546}, "sites": [["La", "2g", 0, 0.5, 0.2479], ["Ni", "1a", 0, 0, 0], ["Ni", "1b", 0.5, 0.5, 0], ["Ni", "2g", 0, 0.5, 0.64], ["Pd", "1c", 0.5, 0.5, 0.5], ["P", "1d", 0, 0, 0.5], ["P", "2g", 0, 0.5, 0.877]], "relaxed_in": "r²SCAN", "starting_structure": "a calculated one from the Alexandria database"}, "values": {"sites": {"La": {"Vzz_1e21_V_per_m2": -1.34, "asymmetry": 0.65, "Vzz_axis": "at right angles to c", "isotope": "139La", "quadrupole_coupling_size_MHz": 6.68, "highest_NQR_line_MHz": 1.37}, "Ni1": {"Vzz_1e21_V_per_m2": 0.64, "asymmetry": 0.0, "isotope": "61Ni", "quadrupole_coupling_size_MHz": 2.49, "highest_NQR_line_MHz": 1.25}, "Ni2": {"Vzz_1e21_V_per_m2": 1.71, "asymmetry": 0.0, "isotope": "61Ni", "quadrupole_coupling_size_MHz": 6.7, "highest_NQR_line_MHz": 3.35}, "Ni3": {"Vzz_1e21_V_per_m2": -2.13, "asymmetry": 0.82, "isotope": "61Ni", "quadrupole_coupling_size_MHz": 8.35, "highest_NQR_line_MHz": 4.62}, "Pd": {"Vzz_1e21_V_per_m2": null}, "P1": {"Vzz_1e21_V_per_m2": -2.98, "asymmetry": 0.0}, "P2": {"Vzz_1e21_V_per_m2": 0.26, "asymmetry": 0.93}}}, "ground_state": {"method": "r²SCAN", "program": "our DFT code", "energy_above_hull_meV_per_atom": 101, "magnetic_order": "none"}, "notes_on_the_results": {"notes": ["In 10²¹ V/m², Vzz comes out as +7.53 (asymmetry 0.00) at Pd. That isn't given as a value, since it's what is left of large parts that cancel, on which our codes have disagreed.", "The gradient at Ni1, Ni2 and Ni3 is less sure than the known error says. In our repeats of gradients over 0.3 × 10²¹ V/m² that passed our other checks, our DFT code's and VASP's sizes differed by over a quarter at 17 of 48 sites of Ni and 12 of 44 of Ir, against 4% of all others.", "At Ni1, Ni2, Ni3, P1 and P2, a coarser mesh of k-points may change the gradient by up to a quarter, or by 0.04 × 10²¹ V/m² where it is small.", "Where the asymmetry is near 1, Vzz's sign and axis say little."]}, "run_times": {"this_property": ["Our DFT code, r²SCAN single point with electric field gradients (10 atoms, 2,352 k-points): 33 s on 16 vCPUs (AMD EPYC).", "Our DFT code, r²SCAN single point with electric field gradients (10 atoms, 1,210 k-points): 62 s on 4 vCPUs (AMD EPYC).", "Together these used 13 vCPU-minutes."]}}